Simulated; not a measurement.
{"property": "XPS core-level shifts at a defect", "host": "bulk hexagonal BN", "formula": "BN", "space_group": "P6_3/mmc", "defect": "Al on a site of B next to C on a site of B", "symbol": "Al_B–C_B(-1)", "charge": -1, "series": ["Core-level shifts of Al in bulk hexagonal BN", "Core-level shifts of the host's atoms around a guest on a site of B next to C on a site of B in bulk hexagonal BN"], "method": "Every value is calculated by DFT, and not measured, in the plane-wave PAW program VASP 6.6.1. The cell has 168 sites, on the measured lattice (Wyckoff, Crystal Structures, volume 1, 1963), with one mean-value k-point, a cutoff of 410 eV and the PAW files Al_GW, B_GW, C and N. The start is the lowest state of this charge in an earlier search of many sites, shapes and spins, in r²SCAN and HSE06. Its relaxation is in the meta-GGA r²SCAN, as a closed shell. That state's bonds, charges and core levels are used to choose at most three atoms, within 5.5 Å of the defect. On that structure, r²SCAN, the screened hybrid HSE06 and the GGA PBEsol give each one's binding energy as the difference of two total energies (ΔSCF), without and with a whole core hole. Its electron leaves the cell, the valence electrons relax, and the atoms and the other core electrons are held. The hole has no spin, and there is no spin–orbit coupling. Such an energy holds a constant of the PAW file, so only its shift is given, from a reference in the same supercell. Our own code aligns each cell with the perfect one by its far atoms' core levels, and takes out the potential of a charged defect's images, as Kumagai and Oba's point charges (Phys. Rev. B 89, 195205) in the crystal's calculated static permittivity. Bader charges are from critic2, with the smooth valence density summed in the whole density's basins, so they can differ from all-electron ones. The warm-ups start from neutral atoms' density, which in a charged cell draws a harmless warning from VASP's mixer (BRMIX).", "definitions": "A positive shift is to a higher binding energy. It's that between two peaks of one sample, with one Fermi level, in the limit of few defects. A defect that moves the Fermi level also moves all the peaks together, which isn't counted. A charged defect's own potential is counted, with no screening by free carriers or by a nearby defect of the other sign. The initial-state part is from the Kohn–Sham core level in the ground state, and the screening part is the rest, which is negative where the electrons screen the hole better than at the reference. The final state is the one that an SCF with a closed shell reached, and there are no satellites, widths or intensities. Few atoms lie beside a dilute defect, so a shift doesn't show that its peak could be seen. A small v is a vacancy.", "lab_check": "This method missed its lab check, whose mark was a mean miss of 25%. On 36 shifts of a host's atom with one or two known bonds changed, r²SCAN's mean miss was 0.63 eV, or 56% of the measured shifts' mean size (59% in HSE06 and 52% in PBEsol). Of the 34 that were measured at 0.3 eV or more, it gave 33 the right sign and 1 almost no shift, but it gave the smaller shift of Si–H in silicon the wrong sign. All are lines of O, C, Si, Ge or As, so no metal's line was checked, and none was measured at a lone defect in a bulk crystal. They are of the same bond at a surface, at an interface or in a film, where its strain, screening and charge differ. Our shift was too large in 13 of the 14 where our defect was charged (mostly O–H), and too small in 15 of the 22 where it was neutral. On 6 shifts between two forms of a guest, mostly in heavily doped or implanted samples, r²SCAN's mean miss was 2.55 eV (89%), with every sign right. Most of that miss is from two shifts in SiO₂ between forms of opposite charge, which it made about 2.5 times too large.", "known_error": "In our tests in r²SCAN, a cell about twice as large moved 35 shifts at 16 charged defects by a mean 0.02 eV (1.5% of their mean size) and at most 0.08, and 12 shifts at 6 neutral ones by a mean 0.04 eV (6%) and at most 0.15, at a deep defect in silicon. A cutoff of 600 eV with harder PAW files for the light elements moved 20 shifts by a mean 0.01 eV (0.7%). Like atoms' core levels in the perfect cells differ by up to 0.04 eV, and mostly by under 0.01, so a shift of under 0.1 eV means little. Searching 61 defects again, with three times the random moves, found a lower state at 7 of their 183 stable charges (4%).", "notes": ["In our tests on a few gas molecules, the frozen core of this PAW file for Al put two Al 2p shifts a mean 0.15 eV (12%) off all-electron ΔSCF's in PySCF."], "lines": [{"line": "Al 2p", "atom": "Al1", "which": "the defect's own Al", "neighbours_in_r²SCAN": "3 N at 1.81 to 1.87 Å and 1 B at 2.18 Å", "Bader_charge_in_r²SCAN_e": 2.23, "against": "the line of Al_B(0) in the same crystal", "shift_eV": {"r²SCAN": -2.08, "HSE06": -2.12, "PBEsol": -1.92}, "agreement_between_methods": "The three methods agree on the sign. They span 0.20 eV, or 10% of their mean size.", "parts_in_r²SCAN_eV": {"initial_state": -1.68, "screening": -0.4}, "alignment_and_images_included_in_r²SCAN_eV": -0.69, "reference_sites_in_r²SCAN": [{"neighbours": "4 N at 1.75 to 2.09 Å", "Bader_charge_e": 2.4}]}, {"line": "C 1s", "atom": "C2", "which": "the defect's own C", "neighbours_in_r²SCAN": "3 N at 1.31 to 1.41 Å", "Bader_charge_in_r²SCAN_e": 1.61, "against": "the line of C_N(-1) in the same crystal", "no_value": {"r²SCAN": "With the core hole, the far atoms feel about half of the usual charge or less, by a rough test of ours. So unless a filled defect level is only polarised, the valence band may have given the defect much of an electron, leaving a hole spread over the cell, whose energy this cell can't give."}}, {"line": "N 1s", "atom": "N3", "which": "the N whose bonds the defect changes most, or one of several such, which is on or near a site of its own, 1.3 Å from the nearest part of the defect", "neighbours_in_r²SCAN": "1 C at 1.31 Å, 1 B at 1.46 Å and 1 Al at 1.87 Å", "Bader_charge_in_r²SCAN_e": -1.84, "against": "the line of N in the perfect crystal", "shift_eV": {"r²SCAN": -0.74, "HSE06": -0.7, "PBEsol": -0.76}, "agreement_between_methods": "The three methods agree on the sign. They span 0.06 eV, or 8% of their mean size.", "parts_in_r²SCAN_eV": {"initial_state": -0.52, "screening": -0.22}, "alignment_and_images_included_in_r²SCAN_eV": -0.61, "reference_sites_in_r²SCAN": [{"neighbours": "3 B at 1.45 Å", "Bader_charge_e": -2.22}]}], "structure_in_r²SCAN": {"shape": "One Al lies between the sites, with 3 N at 1.81 to 1.87 Å and 1 B at 2.18 Å. One C lies 0.34 Å from a 3-fold site of B, with 3 N at 1.31 to 1.41 Å. A 3-fold site of B is empty, 1.03 Å from the Al and 2.73 Å from the C. Those two atoms are 2.65 Å apart.", "largest_force_eV_per_Å": 0.03, "triplet_above_the_closed_shell_at_this_structure_and_k_point_eV": 1.14, "nearest_and_most_shifted_atoms": {"columns": "atom, x, y and z (Å from the defect's middle), Bader charge (e), and initial-state shift (eV; Al 2p, B 1s, C 1s and N 1s) from its own site in the perfect crystal, or for one of the defect's own atoms from its reference", "rows": ["Al1 0.674 -0.098 -0.711 +2.23 -1.68", "C2 -1.698 0.005 0.477 +1.61 +7.70", "N3 -0.582 -0.684 0.543 -1.84 -0.52", "N4 -2.910 -0.667 0.407 -1.86 +0.84", "N5 -1.658 1.408 0.339 -1.82 +0.77", "N6 2.214 -0.756 -0.023 -2.24 -2.20", "N7 0.852 1.600 -0.089 -2.24 -2.06", "B8 -0.127 -0.586 -2.675 +1.11 -2.24", "B9 3.386 0.016 0.096 +2.22 -1.15", "B10 2.107 2.231 0.074 +2.22 -1.06", "B11 -2.904 -2.142 0.355 +2.21 -0.07", "B12 -0.451 -2.133 0.433 +2.21 -0.25", "B13 -4.168 0.050 0.319 +2.22 -0.16", "B14 -2.900 2.181 0.302 +2.21 -0.10", "B15 2.152 -2.131 0.231 +2.21 -1.04", "B16 -0.367 2.208 0.199 +2.21 -0.55", "N17 1.096 0.137 -3.320 -2.21 -1.45", "N18 -1.451 0.123 -3.016 -2.21 -1.50", "N19 -0.189 -2.069 -3.058 -2.21 -1.57", "B20 -1.424 -2.768 -3.072 +2.21 -1.14"]}, "references": {"Al_B(0)": "One Al lies 0.96 Å from a 3-fold site of B, with 4 N at 1.75 to 2.09 Å.", "C_N(-1)": "One C lies on a 3-fold site of N, with 3 B at 1.46 Å."}, "primitive_cell_Å": ["2.5040 0.0000 0.0000", "-1.2520 2.1685 0.0000", "0.0000 0.0000 6.6610"], "supercell_matrix": [[-2, 3, -1], [-2, 3, 1], [5, 3, -1]], "nearest_image_Å": 12.8}, "run_times": ["r²SCAN relaxation in VASP, with core levels and a triplet's single point, 3 runs (168 atoms): 270 to 542 s each on 16 vCPUs (AMD EPYC, Intel Xeon).", "r²SCAN relaxation of the perfect cell in VASP, with core levels (168 atoms): 107 s on 16 vCPUs (AMD EPYC).", "r²SCAN single point in VASP, and its Bader charges in critic2, 4 runs (168 atoms): 144 to 213 s each on 16 vCPUs (AMD EPYC, Intel Xeon).", "r²SCAN single points without a core hole and with each, in VASP, from a semilocal warm-up, 4 runs (168 atoms): 329 to 516 s each on 16 vCPUs (AMD EPYC, Intel Xeon).", "HSE06 single point without a core hole, in VASP, from a semilocal warm-up, 3 runs (168 atoms): 418 to 569 s each on 16 vCPUs (Intel Xeon).", "HSE06 single point with a core hole, in VASP, from a semilocal warm-up, 4 runs (168 atoms): 445 to 627 s each on 16 vCPUs (AMD EPYC, Intel Xeon).", "PBEsol single points without a core hole and with each, in VASP, from a semilocal warm-up, 3 runs (168 atoms): 113 to 187 s each on 16 vCPUs (AMD EPYC).", "PBEsol single point without a core hole, in VASP, from a semilocal warm-up (168 atoms): 57 s on 16 vCPUs (AMD EPYC)."]}